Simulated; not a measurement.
{"formula": "Pt3Au", "space_group": "Pm-3m", "property": "Bader charges", "method": {"name": "r²SCAN, with Bader's analysis of the density", "program": "our DFT code", "known_error": "In our tests on over 100 crystals, our DFT code's and VASP's mean charges of an element differed by 0.01 e in the median, and by about 0.3 e at most, in perchlorates, where our DFT code's match a calculation with all the electrons."}, "notes": ["A Bader charge is not an oxidation state: in a salt it's usually smaller, and in an alloy it also counts how the atoms share the space.", "Our own script averages the atoms' charges, and gives any maximum of the density on a bond between two like atoms of a non-metal or metalloid to those atoms.", "Electrons between the atoms, as in an electride, count as an atom's unless the density has a maximum there.", "The values leave out spin–orbit coupling."], "caution": "The crystal's structure or ground state is in some doubt; see the notes after the results.", "structure": {"cell": {"a": 3.982}, "sites": [["Pt", "3c", 0, 0.5, 0.5], ["Au", "1a", 0, 0, 0]], "relaxed_in": "r²SCAN", "starting_structure": "a calculated one from the Open Quantum Materials Database"}, "values": {"mean_charges_e": {"Pt": -0.02, "Au": 0.07}, "mean_basin_volumes_Å3": {"Pt": 15.9, "Au": 15.4}}, "ground_state": {"method": "r²SCAN", "program": "our DFT code", "energy_above_hull_meV_per_atom": 49, "magnetic_order": "none"}, "notes_on_the_results": {"notes": ["The remaining notes are on the crystal's structure and ground state.", "Another structure of this formula, one from Alexandria in space group R-3m, lies 19 meV per atom below the crystal."]}, "run_times": {"this_property": ["Our DFT code, r²SCAN single point with Bader charges (4 atoms, 3,456 k-points): 12 s on 4 vCPUs (Intel Xeon)."]}}